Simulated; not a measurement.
{"formula": "Ge5TeSe4", "space_group": "C2/m", "property": "Seebeck coefficient against doping and temperature", "of": {"carriers": "electrons"}, "method": {"name": "Boltzmann equation at a constant relaxation time, on HSE06's bands with spin–orbit coupling, as our own script fitted them to its levels and r²SCAN's", "program": "The DFT code and BoltzTraP2 26.3.1", "known_error": "In our tests on five undoped semimetals at 300 K, it had the wrong sign in two, and missed the measured coefficients by 8 to 79 μV/K, while it gave another, Fe₂VAl, a false gap of about 1 eV. In later tests with the DFT code on ScAs and WSi₂, whose bands overlap by over 1 eV, it had the right signs, and missed their small coefficients by up to 7 μV/K. In our tests on 16 doped crystals with gaps under 1 eV in r²SCAN, it missed 66 measured coefficients by 20 μV/K in the median, and nine in ten by under 70."}, "notes": ["BoltzTraP2 interpolated the bands from 623 k-points that symmetry leaves distinct, and misses further points near the edges by about 11 meV.", "The undoped values hang on the gap, and the coefficient above all on the assumption that electrons and holes have the same relaxation time. At 300 K they hold only for a perfect crystal, since a real one's defects can outnumber so few carriers.", "Each mass is that of one parabolic band with as many electrons and the same conductivity or Seebeck coefficient. Those are of the electrons alone, and count the undoped crystal's own among them.", "The values without an axis are for grains of all orientations side by side. In so low a symmetry the axes are the conductivity's principal ones, which are found anew at each doping and temperature.", "While one sign of carrier conducts, the coefficient depends on how the relaxation time changes with energy, and not on its length. The second set of values has scattering in proportion to the density of states, which in doped crystals missed measurements by more, nearly always falling short, and sometimes had the wrong sign.", "Doping only moves the Fermi level in the static crystal's bands, which is crude at 10²¹ per cm³. Phonon drag and polarons are left out, and whether the crystal can be so doped or so heated isn't calculated."], "caution": "Some of these results are doubtful; see the notes after them.", "structure": {"cell": {"a": 13.344, "b": 4.028, "c": 9.889, "beta": 119.41}, "sites": [["Ge", "2a", 0, 0, 0], ["Ge", "4i", 0.2057, 0, 0.8047], ["Ge", "4i", 0.4012, 0, 0.6166], ["Te", "2c", 0, 0, 0.5], ["Se", "4i", 0.2017, 0, 0.2914], ["Se", "4i", 0.406, 0, 0.1058]], "relaxed_in": "r²SCAN", "starting_structure": "a calculated one from the Alexandria database"}, "values": {"net_doping_per_cm3": [1e+18, 1e+19, 1e+20, 1e+21], "seebeck_coefficient_microvolt_per_K": {"300 K": [-388, -220, -104, -54], "600 K": [-251, -354, -197, -100], "900 K": [53, -271, -270, -138]}, "seebeck_coefficient_with_scattering_by_density_of_states_microvolt_per_K": {"300 K": [-246, -100, -34, 0], "600 K": [169, -186, -79, -10], "900 K": [202, 113, -112, -29]}, "seebeck_coefficient_by_axis_microvolt_per_K": {"best conducting": {"300 K": [-384, -215, -107, -52], "600 K": [-249, -358, -198, -98], "900 K": [55, -269, -269, -136]}, "second": {"300 K": [-392, -227, -98, -55], "600 K": [-274, -345, -188, -100], "900 K": [38, -276, -262, -136]}, "third": {"300 K": [-389, -219, -110, -55], "600 K": [-222, -362, -208, -103], "900 K": [68, -266, -282, -141]}}, "conductivity_over_relaxation_time_1e18_per_ohm_m_s": {"300 K": [0.18, 1.7, 15, 110], "600 K": [0.24, 1.5, 14, 100], "900 K": [1.4, 1.7, 12, 94]}, "conductivity_over_relaxation_time_by_axis_1e18_per_ohm_m_s": {"best conducting": {"300 K": [0.21, 2.0, 17, 120], "600 K": [0.27, 1.7, 15, 110], "900 K": [1.6, 1.9, 13, 100]}, "second": {"300 K": [0.19, 1.8, 17, 110], "600 K": [0.25, 1.6, 15, 100], "900 K": [1.4, 1.8, 12, 94]}, "third": {"300 K": [0.14, 1.3, 12, 95], "600 K": [0.2, 1.2, 11, 90], "900 K": [1.2, 1.4, 10, 83]}}, "undoped_seebeck_coefficient_microvolt_per_K": {"300 K": 298, "600 K": 149, "900 K": 98}, "undoped_seebeck_coefficient_with_scattering_by_density_of_states_microvolt_per_K": {"300 K": 499, "600 K": 287, "900 K": 201}, "undoped_seebeck_coefficient_by_axis_microvolt_per_K": {"best conducting": {"300 K": 327, "600 K": 151, "900 K": 100}, "second": {"300 K": 230, "600 K": 120, "900 K": 84}, "third": {"300 K": 338, "600 K": 178, "900 K": 111}}, "undoped_conductivity_over_relaxation_time_1e18_per_ohm_m_s": {"300 K": 0.0029, "600 K": 0.24, "900 K": 1.5}, "undoped_conductivity_over_relaxation_time_by_axis_1e18_per_ohm_m_s": {"best conducting": {"300 K": 0.0033, "600 K": 0.27, "900 K": 1.7}, "second": {"300 K": 0.0028, "600 K": 0.24, "900 K": 1.4}, "third": {"300 K": 0.0025, "600 K": 0.21, "900 K": 1.3}}, "undoped_carriers_of_each_sign_per_cm3": {"300 K": 4000000000000000.0, "600 K": 4.2e+17, "900 K": 3.4e+18}, "fermi_level_above_the_conduction_band_bottom_eV": {"300 K": [-0.03, 0.04, 0.15, 0.35], "600 K": [-0.15, -0.03, 0.11, 0.33], "900 K": [-0.22, -0.14, 0.05, 0.3]}, "conductivity_mass_in_electron_masses": {"300 K": [0.15, 0.16, 0.19, 0.26], "600 K": [0.19, 0.19, 0.21, 0.28], "900 K": [0.23, 0.23, 0.24, 0.3]}, "seebeck_mass_in_electron_masses": {"300 K": [0.44, 0.53, 0.82, 1.8], "600 K": [0.78, 0.82, 1.0, 1.8], "900 K": [1.1, 1.1, 1.3, 1.8]}, "highest_power_factor_over_relaxation_time_1e10_W_per_m_K2_s": {"300 K": 31, "600 K": 100, "900 K": 180}, "doping_at_that_power_factor_per_cm3": {"300 K": 1e+21, "600 K": 1e+21, "900 K": 1e+21}, "seebeck_coefficient_at_that_power_factor_microvolt_per_K": {"300 K": -54, "600 K": -100, "900 K": -138}, "with_a_coefficient_of_at_least_100_microvolt_per_K": {"highest_power_factor_over_relaxation_time_1e10_W_per_m_K2_s": {"300 K": 17}, "doping_at_that_power_factor_per_cm3": {"300 K": 1e+20}, "seebeck_coefficient_at_that_power_factor_microvolt_per_K": {"300 K": -101}}, "gap_of_these_bands_eV": 0.32}, "ground_state": {"method": "r²SCAN", "program": "dft", "energy_above_hull_meV_per_atom": 104, "magnetic_order": "none"}, "notes_on_the_results": {"notes": ["The bands are r²SCAN's, corrected by a fit to HSE06's own levels at 41 k-points. Near the edges the fit misses a point that is left out of it by about 8 meV, on average.", "The bands have a gap of 0.32 eV, against a gap of 0.13 eV in r²SCAN with spin–orbit coupling. HSE06 was made self-consistent on a thin k-mesh, which can widen a narrow gap by about 0.05 eV.", "Within 0.3 eV of their bottom, the conduction bands have minima at the zone-boundary point k = (1, 0, −0.5) (one valley), at the zone-boundary point k = (0.5, 0.5, −0.5) (2 valleys, 0.01 eV higher) and at the zone-boundary point k = (0, 0, 0.5) (one valley, 0.05 eV higher). Here k is in the reciprocal axes of the conventional cell. Valleys with a barrier of under 15 meV between them count as one.", "The undoped crystal's own electrons and holes change the coefficient by 10 μV/K or more up to 10¹⁸ per cm³ at 600 K and up to 10¹⁹ at 900 K, and the second set's often at heavier doping and lower temperature too. Those values, of which some even have their sign reversed, hang on the gap, and on giving electrons and holes the same relaxation time.", "The highest power factor is sought among the dopings of 10¹⁷ to 10²¹ per cm³ that give the coefficient the carriers' own sign, and leave the Fermi level within 0.5 eV of the gap. At 300, 600 and 900 K it is still rising at one of those limits. At 300 K its coefficient is under 100 μV/K in size, so the carriers' own conduction of heat would leave a poor thermoelectric.", "The remaining notes are on the crystal's structure and ground state.", "In r²SCAN, a gap as narrow as this crystal's is often half the real one, or less."]}, "run_times": {"this_property": ["r²SCAN+SOC single point with band energies, 12 runs (10 atoms, 108 k-points): from 16 s (bands at 5 k-points) to 1.9 min (bands at 91 k-points) on 16 vCPUs, summing to 8.9 min.", "Gaussian-process model of a hybrid's correction to the bands, 3 runs: 2 to 3 s each on 4 vCPUs (Intel Xeon), summing to 7 s.", "HSE06+SOC single point with band energies, 3 runs (10 atoms, 24 k-points, light settings): from 95 s to 2.1 min (both of those: bands at 9 k-points) on 16 vCPUs (AMD EPYC), summing to 5.7 min.", "BoltzTraP2, band interpolation and Boltzmann transport (10 atoms, 8 bands, 623 irreducible k-points): 33 s on 4 vCPUs (Intel Xeon).", "BoltzTraP2, band interpolation and search for valleys (10 atoms, 8 bands, 623 irreducible k-points): 26 s on 4 vCPUs (Intel Xeon).", "Together these used 4.0 vCPU-hours."]}}